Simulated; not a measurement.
{"subject": "Diffusion of one Re adatom on W(110)", "series": ["Adatoms on W(110), in which the adatom changes", "Re adatoms on metals' bcc (110) faces, in which the substrate's metal changes"], "substrate": "The cell has W₆₄ and one adatom, in 10.95 × 10.95 Å at 109°, and is 22.2 Å high. It was cut from the bcc crystal (a = 3.162 Å in r²SCAN+rVV10), with close-packed rows along x, and its lowest 32 atoms are held. The clean slab was relaxed in each semilocal method, also from one random shake, which found nothing lower by over 0.02 eV. No other reconstruction was tried, whatever the real face does.", "method": {"r²SCAN+rVV10": "Plane-wave PAW in the DFT code, with a cutoff of 450 eV (the middle of a smooth one), 3 × 3 k-points centred on Γ, Gaussian smearing of 0.15 eV extrapolated to zero, and a dipole correction. Sites and saddles were run without spin, unless a test of each found a lower magnetic state. Each site and saddle is converged to 0.03 eV/Å on DFT's own forces, and each saddle's DFT curvature along its path is negative or nearly zero, unless a doubt says otherwise. Forces had an SCF tolerance of 1e-6 eV an atom, which is looser than the default. Each energy had the default, and the program's search for lower electronic states.", "PBEsol": "Converged in the same way at its own lattice constant (-0.2%), with a cutoff of 420 eV. Its points began at r²SCAN+rVV10's, and it had no search of its own for other sites or paths.", "RPBE": "Converged in the same way at its own lattice constant (+1.1%), with a cutoff of 420 eV. Its points began at r²SCAN+rVV10's, and it had no search of its own for other sites or paths.", "search": "The learned potential PET-MAD-S v1.6.0 and then PET-OMat-S v1.0.0, corrected to this case's 10 r²SCAN+rVV10 points, proposed the structures. From 6 unlike places it found 1 site and traced 2 paths between sites, and 1 exchange with one surface atom, of which DFT followed the lowest if it came within about 0.6 eV of the hops. Every energy here is DFT's, but which sites a saddle joins, and the stability of each point in other directions, rest on that corrected potential. An exchange that DFT didn't follow can still end far below the adatom's lowest site.", "left_out": "The energies have no zero-point or thermal part, and no spin–orbit coupling. The cell is neutral, and the surface has no defects but those named."}, "known_errors": ["Against 87 measured barriers on flat faces, mostly of metals, r²SCAN+rVV10's median error is 26% (0.08 eV), more often too high than too low, which misses our mark of 20%. Between cases that share an adatom or a substrate and differ by over 0.1 eV, it has the right order in 169 of 186 pairs, with a mean error of 47% of the mean difference. The measurements have errors too, and those of different laboratories sometimes differ severalfold. On the 67 that all three have, the median errors are 25% in r²SCAN+rVV10, 26% in PBEsol and 19% in RPBE.", "Against 26 measured adsorption energies of metal atoms, nearly all on metals, r²SCAN+rVV10's median error is 26% (0.53 eV; always guessing the measured median gives 15%), and it binds too strongly in 21. That misses our mark of 10%.", "A harder search from other starts, begun on another potential, was made for 24 random cases of this sort. It changed none of 31 barriers by over 0.03 eV, and 2 more had a value in only one of the searches. Rearranged structures are only met by chance, and it met one over 0.1 eV below the usual search's lowest in 1 of those cases. In one its lowest site was 1.6 eV (20%) higher.", "In 15 random cases on flat metals, two more layers with a finer k-mesh and more vacuum changed barriers by a mean of 0.01 eV (2% of their mean size) and at most 0.03 eV, and adsorption energies by a mean of 0.04 eV (1% or less of their mean size) and at most 0.14 eV. In 1 case the larger cell gave no barrier. In one more the two cells' lowest sites were unlike structures, 2.8 eV apart.", "In 11 random cases on flat metals, a wider cell changed barriers by a mean of 0.01 eV (3% of their mean size) and at most 0.07 eV, and adsorption energies by a mean of 0.04 eV (1% of their mean size) and at most 0.11 eV. In one more the two cells' lowest sites were unlike structures, 1.1 eV apart."], "meanings": "An adsorption energy is from the clean slab and the free atom, and is negative where the atom binds. A barrier for hopping is the highest saddle on the lowest route that was found from the adatom's lowest site to a copy of it, less that site's energy. A structure counts as rearranged, and not as a site, if an atom of the slab has left its place, or if the adatom lies over 2 Å below where it would touch the slab from above (by covalent radii).", "energies_eV": {"barrier for hopping, in the easiest direction": {"r²SCAN+rVV10": 1.056, "PBEsol": 1.047, "RPBE": 0.995}, "adsorption energy": {"r²SCAN+rVV10": -7.051, "PBEsol": -7.737, "RPBE": -6.351}}, "agreement_between_methods": ["The barrier for hopping spans 0.061 eV among these 3 methods, or 6% of their mean size.", "The adsorption energy spans 1.386 eV among these 3 methods, or 20% of their mean size.", "They agree on the sign of each energy that more than one of them gives."], "rates_per_second": {"about": "At 25, 100, 250 and 400 °C, for crossing one copy of that saddle from the site that its barrier counts from, by transition-state theory with no tunnelling or recrossing. Every method takes r²SCAN+rVV10's prefactors, which treat the adatom alone, on a held slab, as a quantum harmonic oscillator. The prefactors haven't been checked against measurements, and an error of 0.1 eV in a barrier changes a rate 49-fold at 25 °C and 5.6-fold at 400 °C.", "hopping, in the easiest direction": {"prefactor": "1.5e12, 1.5e12, 1.5e12, 1.5e12 (from vibrations of 1.5, 3.8 and 5.9 THz at the site, and 3.7 and 6.0 THz across the saddle)", "r²SCAN+rVV10": "2.1e-6, 8.2e-3, 1.0e2, 1.9e4", "PBEsol": "3.0e-6, 1.1e-2, 1.2e2, 2.2e4", "RPBE": "2.3e-5, 5.5e-2, 3.9e2, 5.3e4", "fastest_over_slowest": "11, 6.7, 3.9, 2.9"}}, "routes_in_r²SCAN+rVV10": {"barrier for hopping, in the easiest direction": "Routes of this height span the whole plane. On the corrected potential one of them has 1 move, of 2.7 Å, and advances by (2.7, 0.0) Å."}, "sites_and_saddles_in_r²SCAN+rVV10": {"lowest site": {"place": "a long bridge (the lattice's own site)", "nearest_neighbours_A": "2 W at 2.41, 2 W at 2.76", "height_over_the_clean_slab's_outermost_atom_A": 1.79, "most_displaced_atom_of_the_slab": "W, by 0.12 Å", "adatom's_Bader_charge_e": -0.6, "adatom's_Hirshfeld_moment_muB": 0.0, "change_in_the_work_function_eV": -0.44, "atoms_around_the_adatom_A": "Re 0.00 0.00 0.00; W 0.94 1.33 -1.78; W -0.94 -1.33 -1.78; W -1.79 1.26 -1.68; W 1.79 -1.27 -1.68; W 0.00 0.00 -3.96"}, "saddle of the hop": {"energy_over_the_lowest_site_eV": 1.056, "place": "a short bridge", "nearest_neighbours_A": "2 W at 2.35", "height_over_the_clean_slab's_outermost_atom_A": 1.84, "most_displaced_atom_of_the_slab": "W, by 0.11 Å", "adatom's_Bader_charge_e": -0.53, "adatom's_Hirshfeld_moment_muB": 0.0, "change_in_the_work_function_eV": -0.39, "adatom's_rough_share_of_the_motion_along_the_path": 0.94, "atoms_around_the_adatom_A": "Re 0.00 0.00 0.00; W 1.47 0.00 -1.84; W -1.47 0.00 -1.84; W 0.44 2.51 -1.75; W -0.44 -2.52 -1.75; W 2.31 -2.59 -1.80; W -2.31 2.59 -1.80"}}, "clean_surface": {"work_function_eV": {"r²SCAN+rVV10": 4.98, "PBEsol": 4.91, "RPBE": 4.67}, "top_layer's_d_band_centre_from_the_Fermi_level_eV": {"r²SCAN+rVV10": {"W": 0.0}}}, "free_atom": {"moment_muB": {"r²SCAN+rVV10": 5.0, "PBEsol": 5.0, "RPBE": 5.0}}, "run_times": ["r²SCAN+rVV10 relaxation of a bulk metal in the DFT code (1 atoms): 9 s on 8 vCPUs (AMD EPYC).", "r²SCAN+rVV10 relaxation of a clean slab (64 atoms): 432 s on 16 vCPUs (AMD EPYC).", "search for sites and paths on the learned potential PET-MAD-S v1.6.0 (65 atoms): 96 s on 8 vCPUs (Intel Xeon).", "r²SCAN+rVV10 single points that steer the search in the DFT code, 2 runs (65 atoms): 97 to 142 s each on 16 vCPUs (AMD EPYC).", "search for sites and paths on the learned potential PET-OMat-S v1.0.0, corrected to the DFT points so far, 6 runs (65 atoms): 44 to 189 s each on 8 vCPUs (AMD EPYC, Intel Xeon).", "r²SCAN+rVV10 points that settle a minimum, and its search for lower states, in the DFT code (65 atoms): 378 s on 16 vCPUs (AMD EPYC).", "r²SCAN+rVV10 points that settle a saddle, and its search for lower states, in the DFT code (65 atoms): 361 s on 16 vCPUs (AMD EPYC).", "r²SCAN+rVV10 single point of a clean slab, with the search for lower states, in the DFT code (64 atoms): 322 s on 16 vCPUs (AMD EPYC).", "r²SCAN+rVV10 states of a free atom in the DFT code (1 atoms): 34 s on 8 vCPUs (AMD EPYC).", "r²SCAN+rVV10 single points for the adatom's vibrations in the DFT code, 2 runs (65 atoms): 156 to 193 s each on 16 vCPUs (AMD EPYC).", "PBEsol relaxation of a bulk metal in the DFT code (1 atoms): 8 s on 8 vCPUs (AMD EPYC).", "PBEsol relaxation of a clean slab, 2 runs (64 atoms): 22 to 196 s each on 16 vCPUs (AMD EPYC).", "PBEsol single point of a clean slab, with the search for lower states, in the DFT code (64 atoms): 198 s on 16 vCPUs (AMD EPYC).", "PBEsol states of a free atom in the DFT code (1 atoms): 11 s on 8 vCPUs (AMD EPYC).", "PBEsol points that settle a minimum, and its search for lower states, in the DFT code (65 atoms): 234 s on 16 vCPUs (AMD EPYC).", "PBEsol points that settle a saddle, and its search for lower states, in the DFT code (65 atoms): 241 s on 16 vCPUs (AMD EPYC).", "RPBE relaxation of a bulk metal in the DFT code (1 atoms): 7 s on 8 vCPUs (AMD EPYC).", "RPBE relaxation of a clean slab, 2 runs (64 atoms): 18 to 209 s each on 16 vCPUs (AMD EPYC).", "RPBE single point of a clean slab, with the search for lower states, in the DFT code (64 atoms): 231 s on 16 vCPUs (AMD EPYC).", "RPBE states of a free atom in the DFT code (1 atoms): 10 s on 8 vCPUs (AMD EPYC).", "RPBE points that settle a minimum, and its search for lower states, in the DFT code (65 atoms): 204 s on 16 vCPUs (AMD EPYC).", "RPBE points that settle a saddle, and its search for lower states, in the DFT code (65 atoms): 210 s on 16 vCPUs (AMD EPYC)."]}